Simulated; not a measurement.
{"formula": "WCoB", "space_group": "Pnma", "property": "Seebeck coefficient against doping and temperature", "of": {"carriers": "holes"}, "method": {"name": "Boltzmann equation at a constant relaxation time, on HSE06's bands with spin–orbit coupling, as our own script fitted them to its levels and r²SCAN's", "program": "The DFT code and BoltzTraP2 26.3.1", "known_error": "In our tests on five undoped semimetals at 300 K, it had the wrong sign in two, and missed the measured coefficients by 8 to 79 μV/K, while it gave another, Fe₂VAl, a false gap of about 1 eV. In later tests with the DFT code on ScAs and WSi₂, whose bands overlap by over 1 eV, it had the right signs, and missed their small coefficients by up to 7 μV/K. Our only test on a doped crystal whose bands overlap by over 0.1 eV in r²SCAN was Cu₃SbSe₄, which is really a semiconductor, and there it missed measured coefficients by up to 370 μV/K."}, "notes": ["BoltzTraP2 interpolated the bands from 829 k-points that symmetry leaves distinct, and misses further points near the edges by about 5 meV.", "Each mass is that of one parabolic band with as many holes and the same conductivity or Seebeck coefficient. Those are of the holes alone, and count the undoped crystal's own among them.", "The values without an axis are for grains of all orientations side by side.", "While one sign of carrier conducts, the coefficient depends on how the relaxation time changes with energy, and not on its length. The second set of values has scattering in proportion to the density of states, which in doped crystals missed measurements by more, nearly always falling short, and sometimes had the wrong sign. Among undoped semimetals it had the measured sign in CoSi, NbP, NbAs, TaAs and ScAs, but on r²SCAN's bands not in Fe₂VAl.", "Doping only moves the Fermi level in the static crystal's bands, which is crude at 10²¹ per cm³. Phonon drag and polarons are left out, and whether the crystal can be so doped or so heated isn't calculated."], "caution": "Some of these results are doubtful; see the notes after them.", "structure": {"cell": {"a": 5.696, "b": 3.232, "c": 6.572}, "sites": [["W", "4c", 0.027, 0.25, 0.1748], ["Co", "4c", 0.1425, 0.25, 0.5583], ["B", "4c", 0.2707, 0.25, 0.8748]], "relaxed_in": "r²SCAN", "starting_structure": "a measured one from the Crystallography Open Database"}, "values": {"net_doping_per_cm3": [1e+18, 1e+19, 1e+20, 1e+21], "seebeck_coefficient_microvolt_per_K": {"300 K": [-6, -6, -6, -4], "600 K": [-10, -10, -9, -1], "900 K": [-8, -8, -7, 3]}, "seebeck_coefficient_with_scattering_by_density_of_states_microvolt_per_K": {"300 K": [-8, -8, -10, -20], "600 K": [-18, -18, -19, -27], "900 K": [-22, -22, -22, -28]}, "seebeck_coefficient_by_axis_microvolt_per_K": {"a": {"300 K": [-24, -24, -24, -22], "600 K": [-38, -38, -38, -24], "900 K": [-38, -38, -37, -21]}, "b": {"300 K": [-3, -3, -3, -3], "600 K": [-5, -5, -5, -1], "900 K": [-4, -4, -3, 5]}, "c": {"300 K": [7, 7, 7, 9], "600 K": [13, 13, 13, 17], "900 K": [20, 20, 21, 25]}}, "conductivity_over_relaxation_time_1e18_per_ohm_m_s": {"300 K": [94, 94, 93, 89], "600 K": [96, 96, 95, 93], "900 K": [100, 100, 100, 98]}, "conductivity_over_relaxation_time_by_axis_1e18_per_ohm_m_s": {"a": {"300 K": [78, 77, 76, 62], "600 K": [82, 82, 80, 69], "900 K": [89, 89, 88, 80]}, "b": {"300 K": [130, 130, 130, 130], "600 K": [130, 130, 130, 130], "900 K": [140, 140, 140, 140]}, "c": {"300 K": [72, 72, 72, 78], "600 K": [73, 73, 73, 78], "900 K": [75, 75, 75, 79]}}, "undoped_seebeck_coefficient_microvolt_per_K": {"300 K": -6, "600 K": -10, "900 K": -8}, "undoped_seebeck_coefficient_with_scattering_by_density_of_states_microvolt_per_K": {"300 K": -8, "600 K": -18, "900 K": -22}, "undoped_seebeck_coefficient_by_axis_microvolt_per_K": {"a": {"300 K": -24, "600 K": -38, "900 K": -38}, "b": {"300 K": -3, "600 K": -5, "900 K": -4}, "c": {"300 K": 7, "600 K": 13, "900 K": 20}}, "undoped_conductivity_over_relaxation_time_1e18_per_ohm_m_s": {"300 K": 94, "600 K": 96, "900 K": 100}, "undoped_conductivity_over_relaxation_time_by_axis_1e18_per_ohm_m_s": {"a": {"300 K": 78, "600 K": 82, "900 K": 89}, "b": {"300 K": 130, "600 K": 130, "900 K": 140}, "c": {"300 K": 72, "600 K": 73, "900 K": 75}}, "undoped_carriers_of_each_sign_per_cm3": {"300 K": 1.2e+21, "600 K": 1.3e+21, "900 K": 1.5e+21}, "fermi_level_below_the_valence_band_top_eV": {"300 K": [0.72, 0.72, 0.72, 0.79], "600 K": [0.71, 0.71, 0.72, 0.78], "900 K": [0.71, 0.71, 0.71, 0.77]}, "conductivity_mass_in_electron_masses": {"300 K": [0.83, 0.83, 0.84, 0.98], "600 K": [0.88, 0.88, 0.89, 1.0], "900 K": [0.96, 0.96, 0.97, 1.1]}, "seebeck_mass_in_electron_masses": {"300 K": [0.79, 0.8, 0.83, 1.1], "600 K": [0.92, 0.92, 0.95, 1.3], "900 K": [1.1, 1.1, 1.2, 1.5]}, "highest_power_factor_over_relaxation_time_1e10_W_per_m_K2_s": {"900 K": 0.1}, "doping_at_that_power_factor_per_cm3": {"900 K": 1e+21}, "seebeck_coefficient_at_that_power_factor_microvolt_per_K": {"900 K": 3}, "overlap_of_these_bands_eV": 1.07}, "ground_state": {"method": "r²SCAN", "program": "dft", "energy_above_hull_meV_per_atom": 0, "magnetic_order": "none"}, "notes_on_the_results": {"notes": ["The bands are r²SCAN's, corrected by a fit to HSE06's own levels at 66 k-points. Near the edges the fit misses a point that is left out of it by about 25 meV, on average.", "The bands have an overlap of 1.07 eV, against an overlap of 0.60 eV in r²SCAN with spin–orbit coupling. A narrow gap or an overlap can change much with the method, and these results with it. HSE06 was made self-consistent on a thin k-mesh, which can widen a narrow gap by about 0.05 eV.", "Within 0.3 eV of their top, the valence bands have maxima at Γ (one valley).", "If the real crystal has a gap, even HSE06 may leave it too narrow or closed, since the structure was relaxed without one, which can move the bonds that set it.", "The undoped crystal's own electrons and holes change the coefficient by 10 μV/K or more up to 10²¹ per cm³ at 300 K, up to 10²¹ at 600 K and up to 10²¹ at 900 K, and the second set's often at heavier doping and lower temperature too. Those values, of which some even have their sign reversed, hang on the overlap, and on giving electrons and holes the same relaxation time.", "The undoped values hang on the overlap, and the coefficient above all on the assumption that electrons and holes have the same relaxation time.", "The highest power factor is sought among the dopings of 10¹⁷ to 10²¹ per cm³ that give the coefficient the carriers' own sign, and leave the Fermi level within 0.5 eV of the overlap. At 900 K it is still rising at one of those limits. At 300 and 600 K there is no such doping. At 900 K its coefficient is under 100 μV/K in size, so the carriers' own conduction of heat would leave a poor thermoelectric."]}, "run_times": {"this_property": ["r²SCAN+SOC single point with band energies, 14 runs (12 atoms, 450 k-points): from 18 s (bands at 14 k-points) to 39 s (bands at 87 k-points) on 16 vCPUs (AMD EPYC), summing to 6.7 min.", "Gaussian-process model of a hybrid's correction to the bands, 5 runs: 2 to 3 s each on 4 vCPUs (AMD EPYC), summing to 13 s.", "HSE06+SOC single point with band energies, 5 runs (12 atoms, 45 k-points, light settings): from 5.5 min (bands at 9 k-points) to 9.8 min (bands at 12 k-points) on 16 vCPUs (AMD EPYC), summing to 36 min.", "BoltzTraP2, band interpolation and Boltzmann transport (12 atoms, 16 bands, 829 irreducible k-points): 46 s on 4 vCPUs (AMD EPYC).", "BoltzTraP2, band interpolation and search for valleys (12 atoms, 16 bands, 829 irreducible k-points): 36 s on 4 vCPUs (AMD EPYC).", "Together these used 12 vCPU-hours."]}}